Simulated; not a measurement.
{"formula": "AsS", "space_group": "Pbcn", "property": "point defect", "of": {"defect": "Se on S's site", "site": ["S", "8d", 0.1161, 0.0672, 0.666]}, "method": {"name": "DD-RSH-CAM supercell at one k-point, with the atoms held where r²SCAN+rVV10 left them after a search in PBEsol, and corrected for its size", "program": "VASP 6.6.1, with our DFT code for the band gap and the permittivities, and pydefect 0.10.1 for the correction"}, "notes": ["Charges from +2 to −2 were calculated, in a supercell of 128 atoms whose images lie 12.8 Å apart. There, at one mean-value k-point, away from Γ, VASP relaxed 18 defect structures with PBEsol, and then, with r²SCAN+rVV10, the best at each charge that the defect held. A relaxation stops, often at its first step in the second functional, once it is predicted to gain under 4 meV more in the first or 8 meV in the second, and that gain is counted. One that runs out of steps may have up to 50 meV left. The size correction (after Kumagai and Oba) uses a static permittivity of 8.9 to 16.7 by axis. Of three sites it is on the one that is lowest at a charge of 0, by 0.04 and 0.08 eV in PBEsol. Its other charges were started only there, and on another site its levels may differ. Of the four sites that S has, only three were calculated.", "An electron that might trap itself beside it wasn't sought. Only the nearest neighbours are listed, so longer bonds may be left out."], "caution": "The crystal's structure or ground state is in some doubt; see the notes after the results.", "values": {"host_band_gap_eV": 1.27, "stable_charges": [0], "transition_levels": []}, "structure": {"cell": {"a": 7.481, "b": 10.343, "c": 18.463}, "sites": [["As", "8d", 0.1215, 0.1419, 0.202], ["As", "8d", 0.1283, 0.3723, 0.7936], ["As", "8d", 0.13, 0.0904, 0.9069], ["As", "8d", 0.1363, 0.393, 0.0338], ["S", "8d", 0.1124, 0.3903, 0.5431], ["S", "8d", 0.1161, 0.0672, 0.666], ["S", "8d", 0.1339, 0.1153, 0.4487], ["S", "8d", 0.1354, 0.4175, 0.3257]], "relaxed_in": "r²SCAN+rVV10", "starting_structure": "a calculated one from the Open Quantum Materials Database"}, "ground_state": {"method": "r²SCAN+rVV10", "program": "our DFT code", "energy_above_hull_meV_per_atom": 24, "magnetic_order": "none"}, "notes_on_the_results": {"notes": ["VASP then ran DD-RSH-CAM on two of the defect's structures and on the perfect cell, with the atoms held. Those are the states that were stable in r²SCAN or might become so, and the hybrid hasn't tested any other charge. The valence-band top is the perfect cell's highest level, moved by r²SCAN's step from its k-point to the true top, and the gap of 1.3 eV is DD-RSH-CAM's by our DFT code. DD-RSH-CAM's share of exact exchange falls from 100% at short range to 11% at long range, which is the inverse of the crystal's electronic permittivity, and is half way between at 0.4 Å.", "The defect is neutral at every Fermi level, with no level found in the gap. No positive state was found to be stable in the gap. No negative state was found to be stable in the gap (though the crossing (0/−2) lies only 0.39 eV inside the conduction band).", "Counting from the valence-band top, the study from r²SCAN+rVV10's energies, in HSE06's gap of 1.2 eV, has no level in the gap.", "At a charge of 0, it has 2 As at 2.40 to 2.44 Å, where S had 2 As at 2.26 to 2.29 Å.", "The remaining notes are on the crystal's structure and ground state.", "The crystal lies 24 meV per atom above another structure of this formula, a measured one (COD 4102905) in space group P2_1/c, made of separate As₄S₄ molecules.", "At its size, the gap in r²SCAN+rVV10 is typically 20 to 40% too narrow, by our tests, and can be under half the real one."], "on_the_method": {"known_error": "This sort of defect wasn't checked systematically, but donors' levels deeper than 0.1 eV were 0.4 eV from measured ones on average, and anion vacancies' 0.2 eV."}}, "run_times": {"this_property": ["Our DFT code, r²SCAN DFPT permittivity and Born charges with their ground state (64 atoms, 30 k-points, further k-points of its own for the field's response): 7.3 min on 16 vCPUs (AMD EPYC).", "Our DFT code, RPA@r²SCAN dielectric matrix at one q-point with its ground state (64 atoms, 2 k-points, 5,959 empty bands, 100 eV screening cutoff): 26 min on 16 vCPUs (AMD EPYC).", "Our DFT code, DD-RSH-CAM single point (64 atoms, 4 k-points): 7.8 min on 32 vCPUs (AMD EPYC).", "Our DFT code, DD-RSH-CAM's screened stand-in single point with band energies (64 atoms, 4 k-points, bands at 1 k-point): 7.1 min on 32 vCPUs (AMD EPYC).", "Our DFT code, r²SCAN single point, 2 runs (64 atoms): 16 s (8 k-points) and 33 s (30 k-points) on 16 vCPUs (AMD EPYC).", "Our DFT code, r²SCAN single point with band energies, 5 runs (64 atoms): from 25 s (24 k-points, bands at 4 k-points) to 57 s (24 k-points, bands at 36 k-points) on 16 vCPUs (AMD EPYC), summing to 2.8 min.", "Our DFT code, HSE06 single point with band energies (64 atoms, 4 k-points, bands at 1 k-point): 9.2 min on 32 vCPUs (AMD EPYC).", "Our DFT code, r²SCAN DFPT Γ-point phonons, permittivity and Born charges with their ground state (64 atoms, 30 k-points, further k-points of its own for the field's response): 17 min on 16 vCPUs (AMD EPYC).", "pydefect, finite-size charge corrections, 15 runs: 2 to 4 s each on 4 vCPUs (AMD EPYC), summing to 41 s.", "Its runs, timed or not, include those on the perfect crystal, and the semilocal search for the defect's structures."]}}